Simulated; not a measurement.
{"material": "LaS on ZnO(000-1)", "family": "contacts to zinc oxide and gallium oxide", "design": {"semiconductor": "ZnO", "face": "(000-1)", "contact": "LaS"}, "name": "LaS on ZnO(000-1)", "semiconductor": "ZnO", "semiconductor_face": "(000-1)", "contact": "LaS", "contact_structure": "relaxed from COD 1539531", "contact_space_group": "Fm-3m", "spin": "none, so any magnetic order is left out", "terminating_element": null, "segregated_element": null, "method": "Periodic cells of alternating semiconductor and contact, each with two interfaces and its own orientation of the contact, which takes the strain. The learned potential PET-MAD chose each cell's endings and arrangement. Our DFT code then relaxed all but the semiconductor's middle in r²SCAN (with that build's own PAW datasets, at 540 eV). That build's own runs of the bulk crystals set its energies and levels against tables of the crystals' lattices, energies of formation and HSE06 band edges. Those tables and the comparison with measurements were made beforehand, with older builds of our DFT code. The potential searched the cell twice, on slabs with 6 and with 12 Å of the contact, and the first structure was kept unless the second was over 0.02 J/m² lower by that potential. A barrier joins r²SCAN's Fermi level to the bulk's HSE06 band edges through the electrostatic potential in that middle, with spin–orbit coupling in the valence edge. It is the named face's, and the interface energy is the mean of that face's and the opposite one's. The interface energy is against the bulk semiconductor and the strained contact, whose strain energy is the learned potential's, at the chemical potentials given, which are in the middle of any range that is left free, and against the pure element for any added atoms. That with no reservoir has each cell at the potentials that favour it least, of those that the two crystals allow. A relaxation has settled once its forces are under 0.12 eV/Å and the next step promises under 0.03 eV, or once they are under 0.35 eV/Å and two steps have gained under 0.03 eV.", "check_against_measurements": {"summary": "This method failed its comparison with measurements on such contacts. Against published electron barriers of 28 contacts on ZnO and β-Ga₂O₃, it was 0.57 eV off (root mean square), and 0.28 eV too low on average. The difference between two contacts was 0.75 eV off, which is worse than the 0.25 eV of predicting none, as it makes barriers vary with the metal far more than measured ones do. Compounds and interface energies are unchecked. That comparison came before the search was made to favour stoichiometric faces, and a rerun of most of its cases was still worse than predicting none. The calculated gaps of ZnO and β-Ga₂O₃ are only 2.50 and 4.19 eV, against a measured 3.35 (as quoted in Allen's thesis, University of Canterbury, 2008) and 4.88 (as quoted by Mock et al., Physical Review B 96, 245205, 2017), so hole barriers are probably too low. So these values are this method's, and aren't known to be a real contact's.", "properties": {}}, "notes": ["on this polar face the barrier is rough, as the potential's slope in the semiconductor's middle is followed in a straight line to the face", "every interface is clean and at 0 K; the search lets the outer 3 to 4 Å of each crystal mix, which for a reactive metal can take up most or all of the contact, as that may be only 11 Å thick", "the search is short and can miss the lowest arrangement, and the barriers have no image lowering or band bending", "the k-mesh is shifted to leave out the zone's centre, so states at a band's very edge aren't sampled; a negative barrier means that the Fermi level lies in the band, and its size is rough", "VASP supplied the band edges' small steps from the k-mesh to the true extrema, and the spin–orbit shift", "in choosing the cells, any more or less O than a stoichiometric face has was priced at whichever end of the semiconductor's range of chemical potentials favours it least", "the search could add or remove outer atoms, so the element that meets the contact needn't be the one that usually ends this face"], "caution": "Some of these results are doubtful; see the notes after them.", "electron_barrier_eV": null, "hole_barrier_eV": null, "hse06_band_gap_eV": 2.5, "interface_energy_J_per_m2": -1.73, "interface_energy_with_no_reservoir_J_per_m2": 0.43, "values_are": "means over the cells", "cells_without_a_result": 0, "barrier_standard_error_eV": null, "barrier_standard_error_is": null, "chemical_potentials_against_the_elements_eV": {"Zn": -1.64, "O": -1.64, "La": -2.44, "S": -2.44}, "cells": [{"contact_face": "(111)", "contact_strains_percent": [2.9, 2.9], "area_angstrom2": 63.6, "formula": "La20O62S17Zn56", "electron_barrier_eV": null, "hole_barrier_eV": null, "interface_energy_J_per_m2": -1.73, "rough_electron_barrier_at_the_opposite_face_eV": null, "depth_of_the_deepest_atom_whose_bonding_differs_from_the_bulks_angstrom": 5.5, "k_mesh": [4, 4, 1], "largest_force_eV_per_angstrom": 0.106, "relaxation_settled": true, "thickest_mixed_layer_angstrom": 2.5, "contact_atoms": 37, "contact_atoms_over_3.6_angstrom_from_the_semiconductors": 16, "structure_from_the_learned_potential": {"lattice_angstrom": [[6.478, 5.61, 0.0], [-8.097, 2.805, 0.0], [-0.306, 2.188, 37.719]], "species": ["La", "La", "La", "La", "S", "S", "S", "S", "O", "La", "La", "O", "O", "La", "La", "O", "O", "O", "O", "Zn", "Zn", "Zn", "O", "O", "O", "O", "O", "Zn", "Zn", "Zn", "Zn", "Zn", "Zn", "Zn", "Zn", "Zn", "Zn", "Zn", "O", "O", "O", "O", "O", "O", "O", "Zn", "Zn", "Zn", "Zn", "Zn", "Zn", "Zn", "O", "O", "O", "O", "O", "O", "O", "Zn", "Zn", "Zn", "Zn", "Zn", "Zn", "Zn", "O", "O", "O", "O", "O", "O", "O", "Zn", "Zn", "Zn", "Zn", "Zn", "Zn", "Zn", "O", "O", "O", "O", "O", "O", "O", "Zn", "Zn", "Zn", "Zn", "Zn", "Zn", "Zn", "O", "O", "O", "O", "O", "O", "O", "Zn", "Zn", "Zn", "Zn", "Zn", "Zn", "Zn", "O", "O", "O", "O", "O", "O", "O", "Zn", "Zn", "Zn", "Zn", "Zn", "Zn", "Zn", "O", "O", "O", "O", "S", "O", "La", "La", "La", "La", "O", "O", "O", "S", "S", "S", "S", "La", "La", "La", "La", "S", "S", "S", "S", "La", "La", "La", "La", "S", "S", "S", "S"], "cartesian_positions_angstrom": [[-5.872, 3.032, -14.736], [-1.917, 1.673, -14.75], [-2.664, 5.918, -14.678], [1.406, 4.441, -13.763], [0.457, 1.846, -13.337], [-3.464, 3.608, -13.084], [4.056, 5.064, -12.985], [-0.37, 6.551, -12.952], [1.312, 4.12, -11.596], [6.333, 5.754, -11.051], [-1.14, 4.381, -10.754], [-1.474, 1.929, -10.371], [-6.062, 3.449, -10.306], [-4.069, 1.916, -10.577], [-4.949, 5.74, -10.472], [-2.609, 6.541, -10.322], [-3.357, 3.929, -9.91], [3.088, 5.885, -8.978], [-0.18, 5.585, -8.989], [-1.668, 1.24, -8.442], [-1.845, 6.59, -8.446], [-6.41, 3.714, -8.332], [1.779, 2.917, -8.319], [-0.09, 0.101, -7.846], [-4.878, 2.663, -7.566], [-1.527, 2.992, -7.506], [-3.39, 5.79, -7.486], [-3.282, 3.855, -7.94], [1.48, 6.256, -7.705], [0.193, 4.01, -7.697], [3.125, 4.223, -7.558], [-4.884, 2.81, -5.534], [-3.172, 5.638, -5.496], [-1.645, 2.776, -5.515], [0.062, 5.61, -5.637], [-0.04, -0.015, -5.742], [1.612, 2.806, -5.305], [3.209, 5.64, -5.574], [-6.537, 3.728, -5.006], [3.25, 3.718, -4.9], [-3.253, 3.755, -4.951], [-1.544, 6.572, -4.98], [-1.622, 0.901, -4.963], [-0.022, 3.731, -4.91], [1.632, 6.589, -4.864], [-6.478, 3.74, -2.929], [3.239, 3.74, -2.929], [-3.239, 3.74, -2.929], [-1.619, 6.545, -2.929], [-1.619, 0.935, -2.929], [0.0, 3.74, -2.929], [1.619, 6.545, -2.929], [-4.858, 2.805, -2.296], [-3.239, 5.61, -2.296], [-1.619, 2.805, -2.296], [0.0, 5.61, -2.296], [0.0, 0.0, -2.296], [1.619, 2.805, -2.296], [3.239, 5.61, -2.296], [-4.858, 2.805, -0.316], [-3.239, 5.61, -0.316], [-1.619, 2.805, -0.316], [0.0, 5.61, -0.316], [0.0, 0.0, -0.316], [1.619, 2.805, -0.316], [3.239, 5.61, -0.316], [-6.478, 3.74, 0.316], [3.239, 3.74, 0.316], [-3.239, 3.74, 0.316], [-1.619, 6.545, 0.316], [-1.619, 0.935, 0.316], [0.0, 3.74, 0.316], [1.619, 6.545, 0.316], [-6.478, 3.74, 2.296], [3.239, 3.74, 2.296], [-3.239, 3.74, 2.296], [-1.619, 6.545, 2.296], [-1.619, 0.935, 2.296], [0.0, 3.74, 2.296], [1.619, 6.545, 2.296], [-4.858, 2.805, 2.929], [-3.239, 5.61, 2.929], [-1.619, 2.805, 2.929], [0.0, 5.61, 2.929], [0.0, 0.0, 2.929], [1.619, 2.805, 2.929], [3.239, 5.61, 2.929], [-4.849, 2.802, 4.909], [-3.228, 5.592, 4.904], [-1.622, 2.8, 4.906], [-0.003, 5.614, 4.91], [-0.0, -0.012, 4.9], [1.602, 2.803, 4.91], [3.234, 5.614, 4.903], [-6.478, 3.731, 5.516], [3.244, 3.733, 5.499], [-3.234, 3.733, 5.564], [-1.625, 6.542, 5.563], [-1.615, 0.928, 5.528], [-0.014, 3.747, 5.542], [1.617, 6.543, 5.546], [3.259, 3.738, 7.454], [-6.482, 3.717, 7.483], [-1.592, 0.896, 7.496], [-0.044, 3.761, 7.52], [1.624, 6.539, 7.525], [-1.635, 6.56, 7.538], [-3.218, 3.718, 7.544], [1.592, 2.8, 8.019], [3.252, 5.609, 8.107], [-3.234, 5.593, 8.18], [-0.004, 5.616, 8.17], [-4.865, 2.805, 8.156], [0.018, 0.019, 8.19], [-1.609, 2.751, 8.175], [1.878, 2.99, 9.918], [3.193, 5.262, 10.062], [-0.231, 6.028, 10.091], [-1.668, 2.482, 10.104], [-3.69, 5.582, 10.116], [-4.847, 2.823, 10.119], [-1.394, 8.216, 10.185], [-3.151, 3.649, 10.694], [1.757, 6.54, 10.739], [-1.586, 0.636, 10.857], [-6.341, 3.94, 10.86], [0.016, 3.84, 11.209], [-3.718, 5.8, 12.197], [2.2, 2.448, 12.863], [-2.391, 4.089, 12.899], [5.029, 5.028, 12.904], [1.066, 6.558, 12.892], [2.655, 4.868, 13.554], [-4.641, 3.26, 13.589], [-1.28, 6.205, 13.657], [-7.275, 3.22, 14.892], [-2.615, 1.585, 14.901], [0.192, 4.011, 14.959], [-3.81, 5.7, 15.24], [-1.254, 6.222, 15.999], [-4.652, 3.251, 15.997], [2.637, 4.878, 16.027], [-0.544, 2.002, 16.681], [1.938, 2.468, 18.1], [-2.214, 3.903, 18.094], [5.093, 5.204, 18.083], [1.066, 6.653, 17.962], [-3.02, 1.506, 19.765], [-7.004, 2.886, 19.764], [0.27, 4.362, 19.786], [-3.791, 5.728, 19.699], [-0.553, 1.979, 21.355], [-4.624, 3.326, 21.408], [2.672, 4.829, 21.464], [-1.335, 6.22, 21.449]]}, "structure_relaxed_in_r2scan": {"lattice_angstrom": [[6.478, 5.61, 0.0], [-8.097, 2.805, 0.0], [-0.291, 2.17, 37.827]], "species": ["La", "La", "La", "La", "S", "S", "S", "S", "O", "La", "La", "O", "O", "La", "La", "O", "O", "O", "O", "Zn", "Zn", "Zn", "O", "O", "O", "O", "O", "Zn", "Zn", "Zn", "Zn", "Zn", "Zn", "Zn", "Zn", "Zn", "Zn", "Zn", "O", "O", "O", "O", "O", "O", "O", "Zn", "Zn", "Zn", "Zn", "Zn", "Zn", "Zn", "O", "O", "O", "O", "O", "O", "O", "Zn", "Zn", "Zn", "Zn", "Zn", "Zn", "Zn", "O", "O", "O", "O", "O", "O", "O", "Zn", "Zn", "Zn", "Zn", "Zn", "Zn", "Zn", "O", "O", "O", "O", "O", "O", "O", "Zn", "Zn", "Zn", "Zn", "Zn", "Zn", "Zn", "O", "O", "O", "O", "O", "O", "O", "Zn", "Zn", "Zn", "Zn", "Zn", "Zn", "Zn", "O", "O", "O", "O", "O", "O", "O", "Zn", "Zn", "Zn", "Zn", "Zn", "Zn", "Zn", "O", "O", "O", "O", "S", "O", "La", "La", "La", "La", "O", "O", "O", "S", "S", "S", "S", "La", "La", "La", "La", "S", "S", "S", "S", "La", "La", "La", "La", "S", "S", "S", "S"], "cartesian_positions_angstrom": [[-5.93, 3.06, -14.859], [-1.918, 1.668, -14.897], [-2.684, 5.915, -14.814], [1.403, 4.46, -13.823], [0.418, 1.872, -13.403], [-3.468, 3.561, -13.243], [4.076, 5.049, -13.197], [-0.403, 6.563, -13.081], [1.337, 4.199, -11.69], [6.243, 5.712, -11.12], [-1.205, 4.185, -10.922], [-1.365, 1.913, -10.365], [-6.178, 3.416, -10.28], [-4.338, 1.926, -10.642], [-5.063, 5.792, -10.438], [-2.942, 6.715, -10.265], [-3.431, 3.901, -10.003], [2.944, 6.089, -9.096], [-0.461, 5.483, -9.269], [-1.738, 1.216, -8.476], [-1.939, 6.56, -8.522], [-6.479, 3.731, -8.307], [1.768, 2.97, -8.277], [-0.13, 0.074, -7.831], [-4.917, 2.709, -7.544], [-1.542, 2.973, -7.532], [-3.376, 5.688, -7.478], [-3.29, 3.798, -8.038], [1.585, 6.267, -7.624], [0.094, 4.189, -7.82], [3.193, 4.19, -7.476], [-4.874, 2.809, -5.532], [-3.158, 5.616, -5.506], [-1.617, 2.792, -5.559], [0.063, 5.627, -5.713], [-0.06, -0.028, -5.76], [1.609, 2.809, -5.265], [3.282, 5.658, -5.613], [-6.54, 3.723, -4.993], [3.264, 3.678, -4.874], [-3.238, 3.734, -4.925], [-1.54, 6.57, -4.956], [-1.578, 0.934, -4.917], [-0.01, 3.75, -4.898], [1.662, 6.57, -4.865], [-6.478, 3.74, -2.929], [3.239, 3.74, -2.929], [-3.239, 3.74, -2.929], [-1.619, 6.545, -2.929], [-1.619, 0.935, -2.929], [0.0, 3.74, -2.929], [1.619, 6.545, -2.929], [-4.858, 2.805, -2.296], [-3.239, 5.61, -2.296], [-1.619, 2.805, -2.296], [0.0, 5.61, -2.296], [0.0, 0.0, -2.296], [1.619, 2.805, -2.296], [3.239, 5.61, -2.296], [-4.858, 2.805, -0.316], [-3.239, 5.61, -0.316], [-1.619, 2.805, -0.316], [0.0, 5.61, -0.316], [0.0, 0.0, -0.316], [1.619, 2.805, -0.316], [3.239, 5.61, -0.316], [-6.478, 3.74, 0.316], [3.239, 3.74, 0.316], [-3.239, 3.74, 0.316], [-1.619, 6.545, 0.316], [-1.619, 0.935, 0.316], [0.0, 3.74, 0.316], [1.619, 6.545, 0.316], [-6.478, 3.74, 2.296], [3.239, 3.74, 2.296], [-3.239, 3.74, 2.296], [-1.619, 6.545, 2.296], [-1.619, 0.935, 2.296], [0.0, 3.74, 2.296], [1.619, 6.545, 2.296], [-4.858, 2.805, 2.929], [-3.239, 5.61, 2.929], [-1.619, 2.805, 2.929], [0.0, 5.61, 2.929], [0.0, 0.0, 2.929], [1.619, 2.805, 2.929], [3.239, 5.61, 2.929], [-4.846, 2.808, 4.911], [-3.229, 5.596, 4.908], [-1.621, 2.807, 4.909], [-0.004, 5.619, 4.912], [0.003, -0.004, 4.902], [1.606, 2.811, 4.916], [3.233, 5.62, 4.907], [-6.474, 3.736, 5.51], [3.248, 3.74, 5.495], [-3.232, 3.736, 5.566], [-1.625, 6.548, 5.549], [-1.614, 0.935, 5.516], [-0.014, 3.752, 5.537], [1.615, 6.55, 5.539], [3.267, 3.755, 7.457], [-6.471, 3.73, 7.487], [-1.597, 0.908, 7.491], [-0.039, 3.768, 7.525], [1.612, 6.554, 7.527], [-1.635, 6.568, 7.53], [-3.218, 3.721, 7.558], [1.605, 2.815, 8.004], [3.244, 5.628, 8.092], [-3.234, 5.603, 8.169], [-0.013, 5.627, 8.162], [-4.864, 2.813, 8.161], [0.019, 0.027, 8.161], [-1.604, 2.756, 8.17], [1.921, 3.014, 9.908], [3.167, 5.288, 10.062], [-0.268, 6.019, 10.092], [-1.653, 2.482, 10.107], [-3.565, 5.595, 10.134], [-4.855, 2.84, 10.146], [-1.426, 8.243, 10.154], [-3.142, 3.644, 10.676], [1.693, 6.552, 10.751], [-1.606, 0.623, 10.845], [-6.353, 3.968, 10.816], [0.014, 3.829, 11.176], [-3.724, 5.784, 12.18], [2.196, 2.421, 12.874], [-2.383, 4.085, 12.919], [5.016, 5.007, 12.923], [1.084, 6.523, 12.946], [2.658, 4.849, 13.542], [-4.63, 3.258, 13.594], [-1.293, 6.191, 13.665], [-7.259, 3.187, 14.9], [-2.623, 1.563, 14.902], [0.2, 4.022, 14.977], [-3.825, 5.694, 15.21], [-1.281, 6.205, 16.03], [-4.63, 3.258, 16.016], [2.656, 4.855, 16.081], [-0.538, 1.992, 16.676], [1.974, 2.46, 18.104], [-2.245, 3.898, 18.065], [5.07, 5.171, 18.055], [1.058, 6.647, 17.971], [-2.96, 1.503, 19.762], [-7.05, 2.906, 19.732], [0.247, 4.31, 19.75], [-3.772, 5.728, 19.748], [-0.528, 1.965, 21.356], [-4.647, 3.316, 21.388], [2.654, 4.819, 21.433], [-1.281, 6.22, 21.441]]}}], "notes_on_the_results": {"why_null": "Values of electron_barrier_eV, hole_barrier_eV, barrier_standard_error_eV, barrier_standard_error_is and rough_electron_barrier_at_the_opposite_face_eV that aren't known to be sound are left out.", "notes": ["in cell 1 one or more of the contact's atoms have at least four O neighbours, as in their oxide, which the mixed layer's thickness can miss; the barrier is that of this reacted interface", "in cell 1 the two interfaces together hold much more O than the semiconductor's formula gives, as the search could add and remove atoms; a real contact with less O to draw on could have another barrier", "in its cell the two crystals have mixed, so the interface isn't abrupt: the barrier there is that of the mixed layer found, and not of the contact's own crystal and face, and the interface energy includes the heat of that reaction, as far as this thin cell and short search let it go", "the search could add or remove atoms at the chemical potentials given, as if from a reservoir, and the interface energy includes what that gained; had the two crystals been their only source, with pure elements left over, the same cells would give 0.43 J/m², or less if those elements reacted in turn"]}, "run_times": ["structure search with the learned potential PET-MAD, 2 runs (149 to 150 atoms): 569 to 705 s each on 16 vCPUs (AMD EPYC).", "structure search with the learned potential PET-MAD (155 atoms): 798 s on 16 vCPUs (Intel Xeon).", "r²SCAN relaxation of a contact's cell in our DFT code (155 atoms): 221 s on 16 vCPUs (AMD EPYC).", "r²SCAN single point of a contact's cell in our DFT code (155 atoms): 171 s on 32 vCPUs (AMD EPYC).", "r²SCAN single point of the bulk semiconductor in our DFT code (4 atoms): 3 s on 16 vCPUs (AMD EPYC).", "r²SCAN single points of the bulk references in our DFT code, 6 runs (1 to 32 atoms): 3 to 39 s each on 8 vCPUs (AMD EPYC, Intel Xeon)."]}